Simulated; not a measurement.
{"formula": "Hg2ReO5", "space_group": "P-1", "property": "orbital make-up of the electronic states", "method": {"name": "r²SCAN+rVV10, with Löwdin's projections of the states", "program": "our DFT code", "known_error": "In our tests on 61 crystals, our DFT code and VASP agreed within 0.05 eV on a centre and 1 point on a share nine times in ten, but another choice of orbitals often changes a share by 10 to 60% of itself, and typically moves a centre by 0.1 eV, or by 0.3 for an early metal's d and 0.7 for a metal's p."}, "notes": ["Our DFT code projects the states on free atoms' orbitals, made orthogonal by Löwdin's method, and our own script averages over energy, so counts and shares are approximate.", "A shell's centre is the mean energy of the middle 80% of its filled states, over all its element's atoms, and its marks are the means around their 10% and 90% points. Its count includes its share of the bonds, so a formally empty shell has one too.", "What a shell has below the lowest energy that is counted, as in the 2s bands of N, O and F, is left out, so its count can be short.", "Energies are from the valence-band top, and states are counted down to −12 eV, or −17 for Hg 5d. A shell may have gaps between its marks, so its centre is a mean and needn't be a level. Weight in a distant band can pull a mark far out, and the centre too.", "The shares of the highest filled and the lowest empty state are means over any states that are degenerate with them. Those within 0.3 eV can differ, since a flatter band nearby can outweigh that state.", "These states are calculated without spin–orbit coupling, which would split Hg 5d and Re 5d.", "The remaining notes are on the crystal's structure and ground state.", "The gap in r²SCAN+rVV10 is typically 20 to 30% too narrow, by our tests."], "caution": "Some of these results are doubtful; see the notes after them.", "values": {"filled_shells": {"Hg 5d": {"electrons_per_atom": 9.8, "centre_eV": -5.25, "lower_mark_eV": -6.6, "upper_mark_eV": -3.5}, "Re 5d": {"electrons_per_atom": 3.9, "centre_eV": -5.25, "lower_mark_eV": -6.0, "upper_mark_eV": -4.1}, "O 2p": {"electrons_per_atom": 4.8, "centre_eV": -3.09, "lower_mark_eV": -6.0, "upper_mark_eV": -1.3}}, "shares_within_0.3_eV_of_the_valence_band_top_percent": {"O 2p": 35, "Hg 5d": 5, "Re 5d": 2, "the rest": 58}, "shares_within_0.3_eV_of_the_conduction_band_bottom_percent": {"O 2p": 14, "Hg 5d": 8, "Re 5d": 4, "the rest": 74}, "shares_of_the_highest_filled_state_percent": {"O 2p": 39, "Hg 5d": 5, "Re 5d": 2, "the rest": 55}, "shares_of_the_lowest_empty_state_percent": {"O 2p": 11, "Hg 5d": 8, "Re 5d": 4, "the rest": 77}}, "structure": {"cell": {"a": 7.762, "b": 8.936, "c": 8.973, "alpha": 113.8, "beta": 90.5, "gamma": 101.75}, "sites": [["Hg", "1a", 0, 0, 0], ["Hg", "1e", 0.5, 0.5, 0], ["Hg", "2i", 0.1239, 0.0669, 0.3891], ["Hg", "2i", 0.1485, 0.6868, 0.0304], ["Hg", "2i", 0.1986, 0.3024, 0.6745], ["Re", "2i", 0.2215, 0.5007, 0.3579], ["Re", "2i", 0.4085, 0.9626, 0.7668], ["O", "2i", 0.0257, 0.8777, 0.1469], ["O", "2i", 0.113, 0.6175, 0.2905], ["O", "2i", 0.1225, 0.2897, 0.2482], ["O", "2i", 0.207, 0.5526, 0.5639], ["O", "2i", 0.2434, 0.4754, 0.9282], ["O", "2i", 0.247, 0.9118, 0.6106], ["O", "2i", 0.3113, 0.9271, 0.9273], ["O", "2i", 0.4399, 0.5373, 0.3193], ["O", "2i", 0.4378, 0.1573, 0.3049], ["O", "2i", 0.4898, 0.8259, 0.1696]], "relaxed_in": "r²SCAN+rVV10", "starting_structure": "a calculated one from the Materials Project"}, "ground_state": {"method": "r²SCAN+rVV10", "program": "our DFT code", "energy_above_hull_meV_per_atom": 6, "magnetic_order": "none"}, "notes_on_the_results": {"notes": ["The rest of the states lies in shells that aren't named, such as most elements' outer s, or in no orbital, as between the atoms. At the valence-band top and conduction-band bottom it is so large that the named shells are a poor description. Most metals' empty p shells aren't projected on, so their neighbours' counts and shares take in part of that weight."]}, "run_times": {"this_property": ["Our DFT code, r²SCAN+rVV10 single point with density of states (32 atoms, 48 k-points, 392-point k-mesh for the density of states): 2.8 min on 16 vCPUs (AMD EPYC)."]}}